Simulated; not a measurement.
{"formula": "LaMg2TaN4", "space_group": "Pmn2_1", "property": "electronic permittivity and Born charges", "method": {"name": "HSE06 perturbation theory, with the ions held, on the structure from r²SCAN", "program": "dft", "known_error": "In our tests of HSE06 on 19 crystals without moments, the electronic permittivity was typically 2% from the measured one, and at worst 35% too low."}, "notes": ["The indices and the reflectance, at normal incidence, hold well below the gap and above the vibrations, and the polarisability is by Clausius and Mossotti's relation. A single permittivity is a mean over directions, and the single index and the reflectance follow from the mean electronic permittivity. The principal indices are listed lowest first, and the birefringence is their spread.", "Tensors have x along a and y in the plane of a and b, and a Born tensor is that of the atom at its site's listed position, with a row for each direction of the field. An element's sites are numbered in the structure's order.", "The structure's stability wasn't tested in HSE06.", "The values leave out spin–orbit coupling.", "The remaining notes are on the crystal's structure and ground state.", "The gap in r²SCAN is typically 20 to 30% too narrow, by our tests."], "values": {"electronic_permittivity": 5.16, "refractive_index": 2.27, "principal_refractive_indices": [2.209, 2.274, 2.331], "birefringence": 0.122, "reflectance_below_the_gap": 0.151, "electronic_polarisability_Å3_per_formula_unit": 16.7, "electronic_permittivity_tensor": [[5.43, 0, 0], [0, 4.88, 0], [0, 0, 5.17]], "born_charges_e": [{"site": "La", "mean": 3.99, "tensor": [[4.69, 0, 0], [0, 3.45, -0.1], [0, -0.48, 3.82]]}, {"site": "Mg", "mean": 2.04, "tensor": [[1.87, -0.09, -0.08], [0.04, 2.21, 0.13], [0.22, -0.15, 2.04]]}, {"site": "Ta", "mean": 3.34, "tensor": [[3.76, 0, 0], [0, 2.81, -0.34], [0, -0.1, 3.44]]}, {"site": "N1", "mean": -2.69, "tensor": [[-1.75, 0, 0], [0, -3.42, -0.38], [0, -0.43, -2.9]]}, {"site": "N2", "mean": -2.74, "tensor": [[-1.71, 0, 0], [0, -2.36, 0.1], [0, 0.25, -4.15]]}, {"site": "N3", "mean": -2.99, "tensor": [[-4.36, 0.49, -0.48], [0.46, -2.46, 0.33], [-0.6, 0.33, -2.15]]}]}, "structure": {"cell": {"a": 7.399, "b": 5.925, "c": 5.478}, "sites": [["La", "2a", 0, 0.1785, 0], ["Mg", "4b", 0.2493, 0.3316, 0.4849], ["Ta", "2a", 0, 0.8061, 0.4801], ["N", "2a", 0, 0.1348, 0.5342], ["N", "2a", 0, 0.7853, 0.1264], ["N", "4b", 0.2159, 0.6612, 0.6066]], "relaxed_in": "r²SCAN", "starting_structure": "a calculated one from the Alexandria database"}, "ground_state": {"method": "r²SCAN", "program": "dft", "energy_above_hull_meV_per_atom": 15, "magnetic_order": "none"}, "run_times": {"this_property": ["HSE06 single point (16 atoms, 18 k-points): 18 s on 16 vCPUs (Intel Xeon).", "HSE06 DFPT permittivity and Born charges with their ground state (16 atoms, 18 k-points, further k-points of its own for the field's response): 83 s on 16 vCPUs (Intel Xeon).", "Together these used 27 vCPU-minutes."]}}